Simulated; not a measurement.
{"molecule": "Mo(OMe)", "what": "The cross section and rate for the ionisation of methoxomolybdenum by electrons, with its polarisability, in the gas", "formula": "CH3MoO", "ligands": {"OMe": "methoxo"}, "about": "Each species is calculated as one molecule in vacuum, in its lowest form found. Molecules are chosen to fill series, and some have never been made.", "series": ["The ions of M(OMe), in the gas", "The ions of MoX, in the gas", "The ions of MoOₙ(OMe), in the gas", "The ions of MoCpₙ(OMe), in the gas", "The ions of MoClₙ(OMe), in the gas", "The ions of Mo(OMe)ₙ, in the gas"], "method": {"structure": "The lowest form found of the neutral, a sextet, from starts that the learned potential OrbMol-v2 proposed. It was relaxed in ωB97X-D3(BJ), in PySCF.", "cross_section": "The binary-encounter-Bethe (BEB) model of Kim and Rudd (Phys. Rev. A 50, 3954), a formula with no fitted constant, on the binding and kinetic energies of Hartree–Fock orbitals from PySCF 2.15.1. Those are in def2-TZVP. The level with the largest share (95%) of the orbital that ωB97X-D3(BJ)'s ion lacks is moved to ωB97M-V's vertical ionisation energy, as is any that lies above that, and the others keep Hartree–Fock's energies, which are often too deep. The rates depend strongly on those levels, so they're rougher than the peak. It's the total over all the ions that a collision gives, but leaves out excitation followed by autoionisation. Orbitals of like energies are listed together. Atoms beyond Ne have that basis uncontracted, and SBKJC core potentials, after Huo and Kim (Chem. Phys. Lett. 319, 576). Ionisation from those cores is left out.", "on_G₀W₀'s_levels": "The same sum, on ωB97X-D3(BJ)'s orbitals in that basis, with their binding energies from PySCF's G₀W₀ (density-fitted, by analytic continuation), and with no level moved. Each estimates a band of the photoelectron spectrum, without spin–orbit coupling, though beyond about 20 eV a real band often breaks up into satellites. Levels that DFT puts deeper than 40 eV only keep DFT's energies, and are marked so. A level's make-up is Löwdin's, in the free atoms' orbitals. Each spin has levels of its own, which only roughly stand for the ion's multiplets.", "dipole_and_polarisability": "ωB97M-V without its VV10 term, in PySCF, with all electrons in x2c-TZVPPall and diffuse functions. The polarisability is the electronic part alone, from the dipole in small static fields."}, "checks_against_measurements": ["On 1 measured peak cross section of a transition metal's compound, BEB on Hartree–Fock's levels is off by 0.30 Å² (2.0%), but that is too few to judge. BEB on G₀W₀'s levels is off by 9.7%.", "The rates, and the cross sections away from the peak, aren't checked.", "On 23 measured first photoelectron bands of transition metals' compounds (mostly closed shells), G₀W₀ is off by a mean of 0.25 eV (2.6%) and at most 0.7 eV, which passes the limit of 5% that was set beforehand. Their deeper levels aren't checked.", "On 16 measured polarisabilities (of hydrides, halides, three metallocenes and OsO4), ωB97M-V is off by a mean of 0.31 Å³ (3.6%), which passes the limit of 6% that was set beforehand, as do its trends. It had no case like this one, so this counts as unchecked."], "doubts": ["Some of these results are doubtful; see the notes after them."], "vertical_ionisation_energy_eV": {"ωB97M-V": 7.23, "PBE0-D3(BJ)": 7.37, "r²SCAN-D4": 7.36, "B2GP-PLYP-D3(BJ)": 7.26, "CCSD(T)": 7.38}, "Hartree–Fock_orbitals_[binding_eV,kinetic_eV,electrons]": [[7.4, 17.0, 1, "moved to the ionisation energy"], [9.2, 58.6, 1], [10.0, 57.5, 1], [10.6, 52.4, 2], [11.2, 51.8, 1], [11.5, 52.6, 1], [11.9, 49.4, 1], [12.4, 46.7, 1], [15.4, 49.1, 1], [15.7, 49.3, 1], [16.2, 33.4, 2], [16.3, 36.8, 2], [24.0, 42.8, 2], [34.6, 70.6, 2], [45.2, 51.2, 2], [46.5, 49.9, 1], [53.0, 49.3, 3], [77.7, 33.1, 1], [83.4, 32.3, 1], [306.1, 436.0, 2], [557.8, 794.4, 2]], "BEB_cross_section_Å²": {"8 eV": 0.16, "10 eV": 0.617, "12 eV": 1.34, "15 eV": 2.65, "20 eV": 4.77, "30 eV": 7.53, "50 eV": 9.61, "70 eV": 10.1, "100 eV": 9.8, "200 eV": 7.88, "500 eV": 4.7, "1000 eV": 2.87}, "its_peak": {"eV": 73, "Å²": 10.1}, "BEB_rate_coefficient_for_Maxwellian_electrons_m³_per_s": {"kT = 2 eV": {"value": 7.7e-16, "with_the_methods'_highest_and_lowest_ionisation_energies": [7.1e-16, 7.7e-16]}, "kT = 3 eV": {"value": 4.2e-15, "with_the_methods'_highest_and_lowest_ionisation_energies": [4e-15, 4.2e-15]}, "kT = 5 eV": {"value": 2e-14, "with_the_methods'_highest_and_lowest_ionisation_energies": [1.9e-14, 2e-14]}, "kT = 10 eV": {"value": 8.3e-14, "with_the_methods'_highest_and_lowest_ionisation_energies": [8.1e-14, 8.3e-14]}}, "on_G₀W₀'s_levels": {"G₀W₀_levels_[binding_eV,kinetic_eV,electrons,make-up]": [[7.5, 22.5, 1, "64% Mo 5s, 23% Mo 4d"], [7.5, 57.3, 1, "64% Mo 4d, 27% O 2p"], [8.1, 54.5, 1, "81% Mo 4d"], [8.6, 51.4, 2, "99% Mo 4d"], [10.0, 53.4, 1, "70% O 2p"], [10.3, 55.0, 1, "64% O 2p"], [10.8, 51.3, 2, "48% O 2p, 26% Mo 4d"], [14.4, 48.3, 2, "48% O 2p, 28% C 2p"], [15.0, 31.9, 2, "49% C 2p, 25% H 1s"], [15.1, 38.5, 2, "41% C 2p, 31% O 2p"], [21.5, 44.9, 2, "36% C 2s, 32% H 1s"], [29.5, 70.8, 2, "64% O 2s"], [42.0, 50.8, 2, "100% Mo 4p", "DFT's"], [42.8, 49.7, 1, "97% Mo 4p", "DFT's"], [45.6, 49.8, 3, "99% Mo 4p", "DFT's"], [69.7, 33.1, 1, "99% Mo 4s", "DFT's"], [72.4, 32.9, 1, "99% Mo 4s", "DFT's"], [280.2, 435.6, 2, "99% C 1s", "DFT's"], [521.9, 793.9, 2, "100% O 1s", "DFT's"]], "BEB_cross_section_Å²": {"8 eV": 0.133, "10 eV": 0.989, "12 eV": 2.14, "15 eV": 3.74, "20 eV": 6.29, "30 eV": 9.38, "50 eV": 11.6, "70 eV": 12.0, "100 eV": 11.6, "200 eV": 9.23, "500 eV": 5.45, "1000 eV": 3.31}, "its_peak": {"eV": 70, "Å²": 12.0}, "BEB_rate_coefficient_for_Maxwellian_electrons_m³_per_s": {"kT = 2 eV": 1.1e-15, "kT = 3 eV": 5.9e-15, "kT = 5 eV": 2.7e-14, "kT = 10 eV": 1.1e-13}, "agreement": "Its first level, at 7.46 eV, is 3% above ωB97M-V's vertical ionisation energy. Its peak is 20% above that on Hartree–Fock's levels, and its rate at kT = 3 eV is 43% above theirs."}, "in_ωB97M-V": {"dipole_moment_D": 1.8, "mean_polarisability_Å³": 12.4}, "atoms_in_ωB97X-D3(BJ)_Å": "Mo 0.000 0.000 0.000; C 1.011 2.233 -1.709; O 0.162 1.124 -1.541; H 0.810 3.020 -0.970; H 0.845 2.657 -2.705; H 2.071 1.954 -1.635", "notes_on_the_results": {"doubts": ["In r²SCAN-D4, Mo(OMe)⁺ at the neutral's structure slid away from the electronic state that it started in."]}, "run_times": ["ωB97X-D3(BJ) relaxations of a neutral species, with its vibrations, and its single points in four functionals and with spin–orbit coupling, and its ions at that structure, its Hartree–Fock orbitals and its dipole in small fields, in PySCF (6 atoms): 771 s on 4 vCPUs (AMD EPYC).", "ωB97X-D3(BJ) single points of a neutral and its cation, with the neutral's Hartree–Fock orbitals and G0W0 levels, in PySCF (6 atoms): 42 s on 4 vCPUs (Intel Xeon)."]}